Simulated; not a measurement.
{"series": "Guests making the same hops into vacancies of amorphous Pd₈₀Si₂₀, in which only the guest changes", "guest": "Au", "host": "amorphous Pd₈₀Si₂₀", "what": "One Au atom on a site of Pd, hopping into a vacancy of that site's element beside it. A real glass needn't diffuse by vacancies, which can close up, above all when it's warm.", "method": "Plane-wave PAW DFT in our DFT code, in neutral cells at the host's own lattice, with a Gaussian smearing of 0.1 eV and no vibrational terms. r²SCAN relaxed the atoms to about 0.025 eV/Å, and ran climbing-image elastic bands to 0.06, at the one k-point (¼, ¼, ¼) and without the program's default test that a top has only one unstable direction. Its energies are single points with a search for lower electronic states, on a shifted 2×2×2 mesh, with a smooth cutoff centred on 510 eV, and are extrapolated to no smearing. PBEsol and RPBE have the same structures, scaled to the host's volume in that functional, with no relaxation or search of their own, so a very low barrier can come out negative. They start from r²SCAN's state, or for a foreign guest from V to Ni afresh, with a moment on it.", "search": "The learned potential PET-MAD-S 1.6 tried 24 random vacancies, each with up to three of its nearest like atoms. 17 stayed open at both ends of a hop with a barrier, and each took its easiest such hop. r²SCAN ran 12 of them for the host's own atom, and these are among those that it confirmed. So they aren't a fair sample of all its sites, and probably favour that atom over a guest. A guest starts from that atom's band. The potential also relaxed three bowed paths for it, and r²SCAN ran the lowest that went another way, if that was about as low. Other neighbours' hops, and the vacancy's way back round the guest, weren't tried.", "definitions": "The substitution energy is that of exchanging a host atom for the guest, with both elements as reservoirs. It and the binding count from any lower state to which the host relaxed once its atom was put back (host_settled_by_eV). A vacancy's formation energy is against its own element too. The binding is positive where the guest makes the vacancy cheaper to form. The barrier is the path's top over its start. The activation over the host's own atom is the guest's barrier, less that atom's on the same hop and less the binding. An element's reference is its crystal, relaxed in each functional: face-centred cubic Au; face-centred cubic Pd (μB an atom: 0.4 in r²SCAN, 0.2 in PBEsol, 0.4 in RPBE, though the real metal is no magnet). A rate is (kT/h) exp(−barrier/kT), with that prefactor assumed, for a guest that is already at the start. It ignores the hop back, and so is no rate of diffusion. Neighbours lie within 0.45 Å of the sum of the two covalent radii. Charges and volumes are Bader's, and are null where the program warned of unstable basins at or beside the guest, and for Be, whose charges proved erratic. Moments are Hirshfeld's, and in a host that is otherwise no magnet a small one on the cell alone may be an artefact. atoms_near lists those within 3.6 Å of the guest, by their x, y and z from it in Å. band is at the one k-point, and gives each image's distance of the guest from its start in Å, and its energy in eV. Of the other bands, an unfinished one was usually stopped as too high, so its top is no saddle, and one to no well ends under 0.05 eV below its top. band's_warnings are the program's own codes. estimated_change_at_a_relaxed_volume_eV comes from the pressures and the bulk modulus, and isn't included in any value.", "lab_check": "This missed its check. In 16 cases in Pd–Cu–Si and Fe–Ni–B glasses, changes between guests in the main method's mean activation over the host's own atom were set against those in measured activation energies of diffusion (as tabulated by Faupel et al., Rev. Mod. Phys., 2003). They were off by a mean of 0.92 eV, or 105% of their measured size, and 20 of the 45 over 0.3 eV had the right sign. No barrier, binding, substitution energy or vacancy's energy was checked by itself.", "known_errors": "Sites differ, and one guest's barriers in one host scatter by a median 60% of their mean. A missed path leaves a barrier too high. Twice as many bowed paths from another seed moved 48 barriers by a mean of 0.000 eV (0.0% of their mean size). Going from the one k-point to the mesh moved 1309 barriers of voids and vacancies by a mean of 0.05 eV (5% of their mean size), and a 3×3×3 mesh then moved 16 voids' barriers by a mean of 0.02 eV (1% of their mean size). VASP's r²SCAN, on the same structures, differed from 23 barriers by a mean of 0.005 eV (0.5% of their mean size). The test of a top's order left 13 voids' barriers unchanged, 12 of them in metallic glasses. Three more, in trial cells of nitrides, gave no comparison, as the repeat found a lower start. No larger cell was tried.", "the_host": {"cells": "3 periodic cells with no surface, chosen from four or five for a low energy and no strong Bragg peak, though so small a cell can be partly ordered or demixed. Learned potentials quenched them from the melt (NEP89, under 1 GPa, at about 2 and 8 K/ps). The learned PET-MAD-S 1.6 annealed each briefly and kept whichever of 490 or more local disturbances, swaps of unlike atoms among them, lowered it, and r²SCAN relaxed it to about zero stress. Such a glass can still settle further, and a deposited film can be more porous, less pure or crystalline.", "atoms_in_a_cell": {"Pd": 80, "Si": 20}, "in_r²SCAN_without_spin": {"density_g_cm3": 10.2, "one_cell's_rough_bulk_modulus_GPa": 170, "states_at_the_Fermi_level_per_eV_and_atom": 0.42, "mean_Bader_charges_e": {"Pd": -0.27, "Si": 1.08}}}, "over_the_hops": {"on_Pd_sites": {"substitution_energy_eV": {"count": 4, "mean": {"r²SCAN": 0.42, "PBEsol": 0.39, "RPBE": 0.41}, "r²SCAN's_range": [0.1, 0.73], "r²SCAN's_standard_error": 0.15, "methods'_agreement_beyond_0.05_eV": {"on_each_member's_sign": {"agree": 4, "disagree": 0}, "on_each_pair's_order": {"agree": 6, "disagree": 0}}}, "binding_to_the_vacancy_eV": {"count": 4, "mean": {"r²SCAN": 0.03, "PBEsol": 0.04, "RPBE": 0.04}, "r²SCAN's_range": [-0.15, 0.1], "r²SCAN's_standard_error": 0.06, "methods'_agreement_beyond_0.05_eV": {"on_each_member's_sign": {"agree": 4, "disagree": 0}, "on_each_pair's_order": {"agree": 3, "disagree": 0, "too_close_to_tell": 3}}}, "barrier_eV": {"count": 3, "mean": {"r²SCAN": 0.25, "PBEsol": 0.21, "RPBE": 0.22}, "r²SCAN's_range": [0.17, 0.36], "r²SCAN's_standard_error": 0.06, "methods'_agreement_beyond_0.05_eV": {"on_each_member's_sign": {"agree": 3, "disagree": 0}, "on_each_pair's_order": {"agree": 1, "disagree": 0, "too_close_to_tell": 2}}}, "activation_over_the_host's_own_atom_eV": {"count": 3, "mean": {"r²SCAN": -0.21, "PBEsol": -0.16, "RPBE": -0.22}, "r²SCAN's_range": [-0.37, -0.06], "r²SCAN's_standard_error": 0.09, "methods'_agreement_beyond_0.05_eV": {"on_each_member's_sign": {"agree": 2, "disagree": 0, "too_close_to_tell": 1}, "on_each_pair's_order": {"agree": 3, "disagree": 0}}}}}, "hops": [{"hop": 1, "cell": 1, "between_sites_of": "Pd", "no_barrier": "The guest hardly rests at its start, as its path rises by under 0.05 eV, on the band or in the single points.", "substitution_energy_eV": {"r²SCAN": 0.1, "PBEsol": 0.1, "RPBE": 0.11}, "binding_to_the_vacancy_eV": {"r²SCAN": -0.15, "PBEsol": -0.13, "RPBE": -0.1}, "barrier_of_the_host's_own_atom_eV": {"r²SCAN": 0.18, "PBEsol": 0.19, "RPBE": 0.17}, "vacancy's_formation_energy_with_no_guest_eV": {"PBEsol": 1.27, "RPBE": 0.98}, "in_r²SCAN": {"with_no_vacancy": {"distance_from_the_site_Å": 0.1, "neighbours": {"Pd": {"count": 10, "shortest_Å": 2.71, "mean_Å": 2.87}, "Si": {"count": 1, "shortest_Å": 2.55, "mean_Å": 2.55}}, "charge_e": -0.27, "volume_Å³": 18.6, "moment_μB": 0.0}, "at_the_start": {"neighbours": {"Pd": {"count": 9, "shortest_Å": 2.68, "mean_Å": 2.88}, "Si": {"count": 1, "shortest_Å": 2.48, "mean_Å": 2.48}}, "charge_e": -0.31, "volume_Å³": 19.7, "moment_μB": 0.0, "atoms_near": "Si 2.39 -0.66 -0.07; Pd 0.42 -1.97 1.77; Pd 0.10 2.07 -1.76; Pd -1.64 2.08 0.66; Pd -0.83 -2.56 -0.72; Pd -0.95 -0.45 -2.66; Pd -1.02 0.22 2.69; Pd 1.94 0.06 -2.25; Pd 2.16 0.26 2.16; Pd 2.50 1.94 -0.18; Pd 0.74 2.72 1.76; Pd -2.36 -2.04 1.48; Si -2.30 2.02 -1.63"}}}, {"hop": 2, "cell": 1, "between_sites_of": "Pd", "barrier_eV": {"r²SCAN": 0.36, "PBEsol": 0.24, "RPBE": 0.33}, "end_over_start_eV": {"r²SCAN": -0.03, "PBEsol": 0.01, "RPBE": -0.02}, "substitution_energy_eV": {"r²SCAN": 0.25, "PBEsol": 0.25, "RPBE": 0.25}, "binding_to_the_vacancy_eV": {"r²SCAN": 0.1, "PBEsol": 0.09, "RPBE": 0.09}, "activation_over_the_host's_own_atom_eV": {"r²SCAN": -0.06, "PBEsol": 0.04, "RPBE": -0.08}, "barrier_of_the_host's_own_atom_eV": {"r²SCAN": 0.32, "PBEsol": 0.11, "RPBE": 0.32}, "vacancy's_formation_energy_with_no_guest_eV": {"r²SCAN": 1.43, "PBEsol": 1.51, "RPBE": 1.29}, "log10_of_the_hop's_rate_per_s": {"100 °C": {"r²SCAN": 8.1, "PBEsol": 9.6, "RPBE": 8.4, "spread": 1.5}, "400 °C": {"r²SCAN": 10.5, "PBEsol": 11.3, "RPBE": 10.7, "spread": 0.8}}, "in_r²SCAN": {"with_no_vacancy": {"distance_from_the_site_Å": 0.1, "neighbours": {"Pd": {"count": 11, "shortest_Å": 2.71, "mean_Å": 2.87}, "Si": {"count": 1, "shortest_Å": 2.61, "mean_Å": 2.61}}, "charge_e": -0.25, "volume_Å³": 17.9, "moment_μB": 0.0}, "at_the_start": {"neighbours": {"Pd": {"count": 10, "shortest_Å": 2.74, "mean_Å": 2.9}, "Si": {"count": 1, "shortest_Å": 2.64, "mean_Å": 2.64}}, "charge_e": -0.22, "volume_Å³": 19.5, "moment_μB": 0.0, "atoms_near": "Si -0.39 0.83 -2.48; Pd -0.32 -1.94 1.91; Pd -1.55 2.21 -0.60; Pd 0.80 0.44 2.66; Pd 1.87 -0.39 -2.13; Pd 2.70 0.82 0.46; Pd 2.20 -1.80 0.51; Pd 1.29 2.17 -1.41; Pd -0.50 -1.91 -2.16; Si 0.28 -3.02 -0.11; Pd -2.54 -0.17 -1.68; Pd 1.02 2.76 1.17; Pd -2.31 -2.40 0.07"}, "at_the_top": {"neighbours": {"Pd": {"count": 7, "shortest_Å": 2.69, "mean_Å": 2.91}, "Si": {"count": 1, "shortest_Å": 2.78, "mean_Å": 2.78}}, "charge_e": -0.17, "volume_Å³": 20.3, "moment_μB": 0.0, "atoms_near": "Pd -1.02 2.02 -1.45; Pd 0.50 -2.27 1.38; Si 0.08 1.65 2.24; Pd 1.84 0.03 2.12; Pd -1.82 -0.49 -2.33; Pd 1.63 2.43 0.69; Si 0.35 0.42 -2.99; Pd -1.50 -2.60 -0.56; Si -2.85 1.13 -0.16; Pd -1.43 -0.59 2.68; Pd 1.83 1.93 -1.90; Si 1.02 -3.21 -0.74; Pd 3.44 0.65 -0.14; Pd 2.90 -1.98 -0.05; Pd 0.28 -2.15 -2.84"}, "moving_most_across_the_top": "the guest", "at_the_end": {"neighbours": {"Pd": {"count": 7, "shortest_Å": 2.74, "mean_Å": 2.91}, "Si": {"count": 2, "shortest_Å": 2.51, "mean_Å": 2.53}}, "charge_e": -0.36, "volume_Å³": 21.1, "moment_μB": 0.0}, "jump_Å": 2.15, "neighbours_left_behind": 8, "other_atoms_that_moved_over_1_Å": [], "band": [[0.0, 0.0], [0.0, 0.01], [0.1, 0.05], [0.2, 0.09], [0.6, 0.23], [1.0, 0.34], [1.5, 0.22], [1.8, 0.06], [2.0, -0.01], [2.1, -0.04]], "moved_with_spin": false, "rise_in_the_cell's_pressure_from_start_to_top_GPa": -0.37, "estimated_change_at_a_relaxed_volume_eV": {"barrier": -0.01}}}, {"hop": 3, "cell": 2, "between_sites_of": "Pd", "barrier_eV": {"r²SCAN": 0.22, "PBEsol": 0.26, "RPBE": 0.18}, "end_over_start_eV": {"r²SCAN": -0.74, "PBEsol": -0.69, "RPBE": -0.66}, "substitution_energy_eV": {"r²SCAN": 0.6, "PBEsol": 0.54, "RPBE": 0.57}, "binding_to_the_vacancy_eV": {"r²SCAN": 0.1, "PBEsol": 0.09, "RPBE": 0.09}, "activation_over_the_host's_own_atom_eV": {"r²SCAN": -0.2, "PBEsol": -0.21, "RPBE": -0.22}, "barrier_of_the_host's_own_atom_eV": {"r²SCAN": 0.32, "PBEsol": 0.37, "RPBE": 0.31}, "vacancy's_formation_energy_with_no_guest_eV": {"r²SCAN": 1.72, "PBEsol": 1.92, "RPBE": 1.55}, "log10_of_the_hop's_rate_per_s": {"100 °C": {"r²SCAN": 10.0, "PBEsol": 9.4, "RPBE": 10.4, "spread": 1.0}, "400 °C": {"r²SCAN": 11.5, "PBEsol": 11.2, "RPBE": 11.8, "spread": 0.6}}, "in_r²SCAN": {"with_no_vacancy": {"distance_from_the_site_Å": 0.1, "neighbours": {"Pd": {"count": 10, "shortest_Å": 2.67, "mean_Å": 2.83}, "Si": {"count": 2, "shortest_Å": 2.5, "mean_Å": 2.55}}, "charge_e": -0.34, "volume_Å³": 17.1, "moment_μB": 0.0}, "at_the_start": {"neighbours": {"Pd": {"count": 9, "shortest_Å": 2.65, "mean_Å": 2.84}, "Si": {"count": 2, "shortest_Å": 2.45, "mean_Å": 2.54}}, "charge_e": -0.37, "volume_Å³": 18.8, "moment_μB": 0.0, "atoms_near": "Si 1.60 -1.68 0.79; Si -1.32 1.13 1.97; Pd 0.37 0.71 -2.53; Pd -0.18 -1.21 2.45; Pd -2.10 -0.38 -1.77; Pd 2.10 -1.17 -1.42; Pd -2.53 -0.75 0.94; Pd 0.59 2.59 1.03; Pd -1.78 2.27 -0.28; Pd 2.27 0.40 1.93; Pd 2.51 1.48 -0.80; Si 0.41 2.73 -1.36; Si -1.68 -2.93 1.20"}, "at_the_top": {"neighbours": {"Pd": {"count": 6, "shortest_Å": 2.65, "mean_Å": 2.77}, "Si": {"count": 1, "shortest_Å": 2.39, "mean_Å": 2.39}}, "charge_e": -0.38, "volume_Å³": 20.0, "moment_μB": 0.0, "atoms_near": "Si 1.91 -1.06 0.98; Pd -2.07 0.23 -1.64; Pd 0.50 1.33 -2.25; Pd -2.43 -0.02 1.19; Pd 2.33 -0.52 -1.29; Pd 0.00 -0.54 2.66; Si -1.45 -2.17 1.35; Si -1.06 1.70 2.19; Pd -1.58 2.75 -0.04; Pd -0.11 -1.16 -3.10; Pd 2.41 1.00 2.15; Pd 2.67 2.07 -0.56; Pd 0.76 3.13 1.26; Si 0.57 3.33 -1.11"}, "moving_most_across_the_top": "the guest", "at_the_end": {"neighbours": {"Pd": {"count": 9, "shortest_Å": 2.76, "mean_Å": 2.95}, "Si": {"count": 2, "shortest_Å": 2.48, "mean_Å": 2.54}}, "charge_e": -0.36, "volume_Å³": 19.8, "moment_μB": 0.0}, "jump_Å": 2.53, "neighbours_left_behind": 8, "other_atoms_that_moved_over_1_Å": [], "band": [[0.0, 0.0], [0.3, 0.12], [0.7, 0.18], [1.2, -0.05], [1.6, -0.3], [2.0, -0.61], [2.4, -0.81], [2.5, -0.85]], "moved_with_spin": false, "rise_in_the_cell's_pressure_from_start_to_top_GPa": 0.09, "estimated_change_at_a_relaxed_volume_eV": {"barrier": 0.0}}}, {"hop": 4, "cell": 3, "between_sites_of": "Pd", "barrier_eV": {"r²SCAN": 0.17, "PBEsol": 0.14, "RPBE": 0.16}, "end_over_start_eV": {"r²SCAN": -0.17, "PBEsol": -0.28, "RPBE": -0.14}, "substitution_energy_eV": {"r²SCAN": 0.73, "PBEsol": 0.67, "RPBE": 0.7}, "binding_to_the_vacancy_eV": {"r²SCAN": 0.09, "PBEsol": 0.1, "RPBE": 0.08}, "activation_over_the_host's_own_atom_eV": {"r²SCAN": -0.37, "PBEsol": -0.32, "RPBE": -0.37}, "barrier_of_the_host's_own_atom_eV": {"r²SCAN": 0.45, "PBEsol": 0.36, "RPBE": 0.44}, "vacancy's_formation_energy_with_no_guest_eV": {"r²SCAN": 1.2, "PBEsol": 1.44, "RPBE": 1.07}, "log10_of_the_hop's_rate_per_s": {"100 °C": {"r²SCAN": 10.6, "PBEsol": 11.0, "RPBE": 10.8, "spread": 0.4}, "400 °C": {"r²SCAN": 11.9, "PBEsol": 12.1, "RPBE": 12.0, "spread": 0.2}}, "in_r²SCAN": {"with_no_vacancy": {"distance_from_the_site_Å": 0.0, "neighbours": {"Pd": {"count": 9, "shortest_Å": 2.75, "mean_Å": 2.87}, "Si": {"count": 3, "shortest_Å": 2.47, "mean_Å": 2.52}}, "charge_e": -0.56, "volume_Å³": 18.1, "moment_μB": 0.0}, "at_the_start": {"neighbours": {"Pd": {"count": 8, "shortest_Å": 2.73, "mean_Å": 2.93}, "Si": {"count": 3, "shortest_Å": 2.52, "mean_Å": 2.53}}, "charge_e": -0.48, "volume_Å³": 19.9, "moment_μB": 0.0, "atoms_near": "Si -2.00 0.07 1.53; Si -0.39 1.40 -2.06; Si 1.94 -1.04 1.28; Pd 0.02 -0.88 2.59; Pd -2.14 -0.89 -1.59; Pd 2.46 0.88 -1.08; Pd 0.58 -0.67 -2.75; Pd -2.28 1.86 -0.41; Pd 2.06 1.51 1.57; Pd 0.33 2.97 -0.42; Pd -0.76 2.31 2.05; Pd 2.45 -1.98 -0.93; Pd -2.16 -2.37 1.55"}, "at_the_top": {"neighbours": {"Pd": {"count": 6, "shortest_Å": 2.71, "mean_Å": 2.86}, "Si": {"count": 3, "shortest_Å": 2.48, "mean_Å": 2.7}}, "charge_e": -0.32, "volume_Å³": 20.2, "moment_μB": 0.0}, "moving_most_across_the_top": "the guest", "at_the_end": {"neighbours": {"Pd": {"count": 9, "shortest_Å": 2.7, "mean_Å": 2.87}, "Si": {"count": 2, "shortest_Å": 2.64, "mean_Å": 2.66}}, "charge_e": -0.24, "volume_Å³": 18.3, "moment_μB": 0.0}, "jump_Å": 2.33, "neighbours_left_behind": 7, "other_atoms_that_moved_over_1_Å": [], "band": [[0.0, 0.0], [0.4, 0.07], [1.0, 0.17], [1.6, 0.03], [2.1, -0.14], [2.2, -0.19], [2.3, -0.21]], "moved_with_spin": false, "rise_in_the_cell's_pressure_from_start_to_top_GPa": -0.19, "estimated_change_at_a_relaxed_volume_eV": {"barrier": 0.0}}}], "run_times": ["r²SCAN relaxations and elastic bands in our DFT code, for a hop into a vacancy, 4 runs (99 atoms): 26 to 36 s each on one H200.", "searches for lower electronic states, and single points in r²SCAN, PBEsol and RPBE, in our DFT code, 4 runs (99 atoms): 2,471 to 2,570 s each on 16 vCPUs (AMD EPYC, Intel Xeon).", "a search for paths on the learned potential PET-MAD-S 1.6, 4 runs (99 atoms): 132 to 440 s each on 4 vCPUs (AMD EPYC).", "r²SCAN relaxations and elastic bands in our DFT code, for a hop into a vacancy, 4 runs (99 atoms): 19 to 31 s each on one H100.", "searches for lower electronic states, and single points in r²SCAN, PBEsol and RPBE, in our DFT code, 9 runs (99 to 100 atoms): 31 to 84 s each on one H100.", "r²SCAN relaxations in our DFT code, of a guest on the host's site, 4 runs (100 atoms): 113 to 168 s each on 8 vCPUs (AMD EPYC 9755, Intel Xeon).", "r²SCAN relaxation of an element's crystal in our DFT code, 2 runs (1 atoms): 7 to 9 s each on 8 vCPUs (AMD EPYC).", "PBEsol relaxation of an element's crystal in our DFT code, 2 runs (1 atoms): 7 to 9 s each on 8 vCPUs (AMD EPYC).", "RPBE relaxation of an element's crystal in our DFT code, 2 runs (1 atoms): 7 to 8 s each on 8 vCPUs (AMD EPYC).", "searches for lower electronic states, and single points in r²SCAN, PBEsol and RPBE, in our DFT code, 2 runs (100 atoms): 31 to 34 s each on one H200."]}